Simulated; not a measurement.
{"material": "amorphous Sn₅₇In₂₂Zn₁₁Ga₁₀ oxide", "nominal_atomic_percent": {"Ga": 3.66, "In": 8.06, "O": 63.37, "Sn": 20.88, "Zn": 4.03}, "how_its_cells_were_made": "The learned potential PET-MAD-S 1.6 cooled 6 melts of about 101 atoms (starting temperature 3500 to 3600 K) at 76 to 80 K/ps, with its pressure corrected to DFT's, to 45% of their starting temperature, and then to 300 K in a few ps. VASP, in r²SCAN+rVV10 without spin, then relaxed each glass's atoms and volume at 0 K. Springs kept the hot anions from pairing. So fast a quench leaves more disorder than a real glass has, and the composition may really crystallise or unmix.", "cell": "Number 1 of 6. One cell's values scatter about the glass's.", "atoms_in_the_cell": {"Ga": 4, "In": 8, "O": 64, "Sn": 21, "Zn": 4}, "structure": {"method": "A learned potential's quench, last relaxed in r²SCAN+rVV10 by our DFT code.", "cubic_cell_side_angstrom": 10.787, "positions_angstrom": {"Ga": [[9.06, 2.48, 4.73], [1.24, 7.99, 9.09], [2.73, 2.93, 5.67], [1.1, 2.3, 0.46]], "In": [[3.35, 1.57, 2.47], [0.32, 10.55, 6.15], [5.34, 0.44, 10.39], [7.66, 2.99, 10.29], [6.93, 6.24, 1.06], [1.67, 5.81, 6.89], [0.2, 0.35, 2.84], [7.55, 6.41, 4.33]], "O": [[8.49, 1.11, 9.78], [1.64, 1.77, 6.87], [2.55, 6.89, 8.4], [3.71, 2.59, 8.79], [1.1, 6.42, 4.96], [3.36, 4.52, 6.5], [5.55, 4.63, 1.27], [4.57, 2.28, 6.1], [6.88, 10.05, 0.59], [0.34, 6.88, 10.43], [10.27, 10.13, 0.64], [5.0, 5.01, 9.17], [9.22, 3.58, 8.82], [9.97, 3.78, 3.8], [3.52, 0.65, 4.31], [8.77, 6.08, 6.01], [8.5, 4.83, 0.23], [7.44, 0.43, 5.91], [9.02, 7.85, 3.52], [2.8, 5.9, 2.86], [9.13, 3.1, 6.44], [6.28, 5.03, 6.75], [9.03, 10.25, 2.8], [0.29, 5.43, 2.24], [0.66, 8.09, 2.16], [10.53, 2.09, 1.75], [9.91, 0.86, 7.61], [2.3, 10.07, 6.75], [6.87, 8.21, 5.22], [0.85, 1.61, 9.49], [4.65, 8.45, 8.47], [6.57, 10.6, 3.48], [3.7, 8.67, 3.2], [0.24, 7.45, 7.57], [5.71, 2.42, 10.69], [6.06, 7.47, 2.63], [5.83, 7.45, 10.54], [3.49, 10.65, 9.77], [8.75, 6.1, 8.61], [1.76, 0.53, 1.52], [6.84, 2.76, 8.09], [1.05, 9.83, 8.96], [7.14, 7.94, 7.84], [4.96, 10.13, 5.89], [0.78, 4.58, 8.39], [0.18, 3.94, 0.22], [5.16, 2.25, 3.14], [3.1, 5.54, 0.07], [7.26, 2.66, 4.45], [2.33, 3.1, 3.85], [6.43, 10.5, 8.66], [10.14, 1.0, 4.69], [9.02, 9.24, 8.89], [7.85, 2.58, 1.69], [9.49, 9.15, 5.92], [7.95, 5.12, 2.7], [4.02, 7.58, 5.57], [5.66, 5.28, 4.12], [2.83, 2.83, 0.86], [2.68, 8.07, 0.06], [1.12, 9.68, 4.35], [8.35, 7.68, 0.38], [4.41, 10.73, 1.44], [0.92, 3.92, 5.88]], "Sn": [[5.6, 1.09, 4.83], [4.1, 6.92, 9.63], [8.08, 4.61, 7.31], [9.58, 8.54, 1.62], [3.17, 9.58, 4.95], [9.09, 7.69, 7.33], [0.05, 2.89, 7.57], [5.51, 8.42, 6.74], [8.09, 9.67, 4.55], [7.18, 8.8, 9.74], [10.2, 10.78, 9.59], [10.18, 5.23, 9.73], [1.73, 6.58, 1.23], [6.4, 3.73, 2.91], [4.21, 3.81, 10.62], [4.93, 3.74, 7.51], [7.77, 0.96, 7.82], [9.6, 3.94, 1.83], [1.07, 4.68, 3.96], [2.53, 0.7, 8.35], [4.39, 6.8, 3.67]], "Zn": [[5.47, 9.34, 2.25], [2.77, 9.86, 0.71], [7.67, 0.62, 1.85], [0.26, 7.88, 4.12]]}}, "density": {"method": "The volume that VASP's r²SCAN+rVV10 gave after the learned potential's quench.", "known_error": "It was 4% from the measured density (root mean square) in 45 oxide glasses and dense films.", "g_per_cm3": 6.58}, "thermal_conductivity": {"method": "Calculated by the harmonic theory of Allen and Feldman, in r²SCAN+rVV10 without spin, by our plane-wave PAW DFT code. That relaxed the cell's atoms again at its volume, to 0.003 eV/Å, and found its force constants by perturbation theory, at 500 eV and Γ. They were interpolated to 4×4×4 wavevectors, with the long-ranged forces of the Born charges. A mode's diffusivity sums its couplings to the others by the heat flux, and we gave that sum's delta function a Gaussian's standard deviation of 1.1 meV, which is four spacings of the lower half of the modes. The modes have Bose–Einstein statistics, and the structure is frozen at every temperature. Anharmonicity, the long free paths of sound waves, any electrons' heat and a film's interfaces are left out.", "known_error": "It usually reads low, and it failed its check on films. For about 55 bulk oxide glasses at room temperature, it gave a median 0.8 of the measured value, and 0.65 to 1.1 for eight in ten. About a quarter of those were measured as diffusivities, which we multiplied by our own heat capacities. For 19 oxide and nitride films the median was 0.8 too, but that range was 0.5 to 1.6, and it predicted the changes between one laboratory's films no better than assuming none. In–Zn and In–Ga–Zn oxides read 0.45 to 0.75, and no oxide of Hf or Zr could be checked. Other temperatures are nearly unchecked, and the cold values can be much lower still, as Si₃N₄'s was at 100 K.", "at_300_k_w_per_m_k": 0.836, "along_x_y_and_z_at_300_k_w_per_m_k": [0.83, 0.82, 0.857], "by_temperature_w_per_m_k": {"100 K": 0.452, "150 K": 0.605, "200 K": 0.711, "250 K": 0.784, "300 K": 0.836, "400 K": 0.898, "500 K": 0.932, "600 K": 0.953}}, "dielectric_response": {"method": "Perturbation theory in r²SCAN+rVV10 by our DFT code, on a shifted 2×2×2 mesh, with the ions' part from the harmonic modes at Γ. One soft mode can dominate that part in a cell.", "known_error": "These weren't themselves checked against measurements. In 356 oxide cells both constants were a median 2% above those of a method in VASP, whose static constant erred by about 25% against measured oxides. That one was 1.6 to 1.8 times too high for five of nine films with much La or Zr, and only 0.4 to 0.6 of the four highest measured constants, those of Nb₂O₅, SrTa₂O₆, LaLuO₃ and a bismuth borate.", "electronic_dielectric_constant": 4.33, "static_dielectric_constant": 15.0, "mean_born_charges_e": {"Ga": 3.06, "In": 3.33, "O": -2.09, "Sn": 4.1, "Zn": 2.25}}, "run_times": ["r²SCAN+rVV10 relaxation, perturbation theory with a field and Allen–Feldman sums in our DFT code (101 atoms): 640 s on 16 vCPUs (AMD EPYC)."]}